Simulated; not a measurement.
{"formula": "TiRh8Sn2", "space_group": "Immm", "property": "band gap", "method": {"name": "HSE06, without phonons or spin–orbit coupling", "program": "dft", "known_error": "In our tests HSE06 closed several narrow gaps, of up to 0.3 eV, and an optical one of 0.75 eV. A zero can also be false where the real crystal has a lower symmetry."}, "values": {"band_gap_eV": 0.0, "band_gap_with_spin_orbit_eV": null}, "structure": {"cell": {"a": 3.849, "b": 7.637, "c": 11.718}, "sites": [["Ti", "2a", 0, 0, 0], ["Rh", "4h", 0, 0.2674, 0.5], ["Rh", "4j", 0.5, 0, 0.1659], ["Rh", "8l", 0, 0.2418, 0.1689], ["Sn", "4i", 0, 0, 0.3486]], "relaxed_in": "r²SCAN", "starting_structure": "a calculated one from the Alexandria database"}, "ground_state": {"method": "r²SCAN", "program": "dft", "energy_above_hull_meV_per_atom": 79, "band_gap_eV": 0.0, "band_gap_with_spin_orbit_eV": 0.0, "magnetic_order": "none"}, "notes_on_the_results": {"notes": ["HSE06 with spin–orbit coupling wasn't run, since so plain a metal would have no gap with it either."]}, "run_times": {"this_property": ["HSE06 single point with band energies (11 atoms, 128 k-points, bands at 10 k-points): 84 s on 16 vCPUs (Intel Xeon)."]}}